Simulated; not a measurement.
{"formula": "OsSi", "space_group": "P2_13", "property": "infrared spectrum", "method": {"name": "r²SCAN, from the harmonic vibrations at Γ and the Born charges", "program": "dft", "known_error": "In our tests of r²SCAN on 200 measured infrared and Raman lines of 41 crystals, half of the frequencies were within 1.6% and nine in ten within 7%, soft ones worst, but no intensity was compared with a measurement."}, "notes": ["By symmetry, the optical modes are 2A + 2E, seen in Raman spectra alone; and 5T, seen in both Raman and infrared spectra.", "Only a few kinds of bond are examined in naming a mode's motion, so it may also stretch others.", "The lines are at their harmonic, transverse frequencies. Stability away from Γ wasn't calculated. Intensities are areas, averaged over directions and for a mole of the formula as it's written. A relative one has the largest as 100, and is null where symmetry forbids the line. Only the main shares of the kinetic energy are given.", "The remaining notes are on the crystal's structure and ground state.", "In an intermetallic compound, boride, carbide or silicide of a transition metal, the gap in r²SCAN can be too wide as well as too narrow.", "With spin–orbit coupling a gap in r²SCAN is usually too narrow, so it needn't be nearer the real one than the gap without."], "caution": "Some of these results are doubtful; see the notes after them.", "structure": {"cell": {"a": 4.758}, "sites": [["Os", "4a", 0.1264, 0.1264, 0.1264], ["Si", "4a", 0.4145, 0.4145, 0.4145]], "relaxed_in": "r²SCAN", "starting_structure": "a measured one from the Crystallography Open Database"}, "values": {"infrared_active_lines": 5, "strongest_line_cm-1": 306, "its_intensity_km_per_mol": 1248, "total_intensity_km_per_mol": 2180, "highest_polar_longitudinal_frequency_cm-1": 506, "lines": [{"frequency_cm-1": 125, "symmetry": "A", "relative_intensity": null, "raman_active": true, "kinetic_energy": "Os 99%"}, {"frequency_cm-1": 135, "symmetry": "E", "relative_intensity": null, "raman_active": true, "kinetic_energy": "Os 87%"}, {"frequency_cm-1": 160, "symmetry": "T", "relative_intensity": 1, "raman_active": true, "kinetic_energy": "Os 90%"}, {"frequency_cm-1": 214, "symmetry": "T", "relative_intensity": 0, "raman_active": true, "kinetic_energy": "Os 97%"}, {"frequency_cm-1": 305, "symmetry": "E", "relative_intensity": null, "raman_active": true, "kinetic_energy": "Si 87%", "motion": "stretches Os–Si"}, {"frequency_cm-1": 306, "symmetry": "T", "relative_intensity": 100, "raman_active": true, "kinetic_energy": "Si 84%, Os 16%", "motion": "stretches Os–Si"}, {"frequency_cm-1": 328, "symmetry": "T", "relative_intensity": 19, "raman_active": true, "kinetic_energy": "Si 96%", "motion": "stretches Os–Si"}, {"frequency_cm-1": 446, "symmetry": "A", "relative_intensity": null, "raman_active": true, "kinetic_energy": "Si 99%", "motion": "stretches Os–Si"}, {"frequency_cm-1": 478, "symmetry": "T", "relative_intensity": 54, "raman_active": true, "kinetic_energy": "Si 95%", "motion": "stretches Os–Si"}]}, "ground_state": {"method": "r²SCAN", "program": "dft", "energy_above_hull_meV_per_atom": 0, "magnetic_order": "none"}, "notes_on_the_results": {"notes": ["The Born charges, as means over directions and each element's atoms, are −4.25 for Os and 4.25 for Si. A flat surface's strongest phonon polariton, at which the permittivity is −1, lies at 505 cm⁻¹, and most of its motion is that of lines of higher frequency than the one at 306 cm⁻¹.", "Spin–orbit coupling more than halves the gap in r²SCAN, so these values, which leave it out, may be far off."]}, "run_times": {"this_property": ["r²SCAN DFPT Γ-point phonons, permittivity and Born charges with their ground state (8 atoms, 432 k-points, further k-points of its own for the field's response): 28 s on 16 vCPUs (AMD EPYC)."]}}